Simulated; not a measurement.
{"formula": "Er5Mg24", "space_group": "I-43m", "property": "electric field gradients and quadrupole couplings", "method": {"name": "r²SCAN", "program": "our DFT code", "known_error": "In our tests on 74 crystals, 83 quadrupole couplings of various elements lay typically 10% from the measured ones, and within 25% four times in five, though small ones can be far off."}, "notes": ["The gradients are for atoms at rest. Vzz is the tensor's principal value of largest size. A coupling is the size of eQVzz/h, for the isotope's tabulated quadrupole moment Q (Stone, IAEA, INDC(NDS)-0833, 2021). A site's number counts its element's sites in the structure's order.", "In our tests on five metals of lanthanides with 4f in the core, each relaxed in both codes, our DFT code's and VASP's gradients at atoms other than the lanthanide and Pt differed by up to a quarter, and small ones and their asymmetries by more.", "Any hyperfine field from the 4f moments of Er is left out.", "The remaining notes are on the crystal's structure and ground state.", "Er is calculated as trivalent, with its 4f electrons held in the core, so their moment and levels are left out. Its PAW file is pslibrary's, regenerated with an added f projector that was set by agreement with VASP."], "caution": "Some of these results are doubtful; see the notes after them.", "structure": {"cell": {"a": 11.189}, "sites": [["Er", "2a", 0, 0, 0], ["Er", "8c", 0.1864, 0.1864, 0.1864], ["Mg", "24g", 0.0902, 0.0902, 0.7189], ["Mg", "24g", 0.1436, 0.1436, 0.467]], "relaxed_in": "r²SCAN", "starting_structure": "a calculated one from the Materials Project"}, "values": {"sites": {"Er1": {"Vzz_1e21_V_per_m2": 0.0}, "Er2": {"Vzz_1e21_V_per_m2": null}, "Mg1": {"Vzz_1e21_V_per_m2": -0.83, "asymmetry": 0.87, "Vzz_axis": "along ⟨111⟩", "isotope": "25Mg", "quadrupole_coupling_size_MHz": 4.02, "highest_NQR_line_MHz": 1.09}, "Mg2": {"Vzz_1e21_V_per_m2": -0.54, "asymmetry": 0.44, "Vzz_axis": "at 30° to its shortest bond (to Mg)", "isotope": "25Mg", "quadrupole_coupling_size_MHz": 2.62, "highest_NQR_line_MHz": 0.759}}}, "ground_state": {"method": "r²SCAN", "program": "our DFT code", "energy_above_hull_meV_per_atom": 0, "magnetic_order_without_4f_moments": "none"}, "notes_on_the_results": {"notes": ["In 10²¹ V/m², Vzz comes out as +0.34 (asymmetry 0.00) at Er2. That isn't given as a value, since the 4f electrons are frozen as a round shell, which leaves out their own gradient.", "Where the asymmetry is near 1, Vzz's sign and axis say little."]}, "run_times": {"this_property": ["Our DFT code, r²SCAN single point with electric field gradients, 2 runs (29 atoms): 13 s (5×5×5 k-mesh) and 19 s (6×6×6 k-mesh) on 16 vCPUs (AMD EPYC)."]}}